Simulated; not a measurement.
{"formula": "ScAlO3", "space_group": "Pnma", "property": "the elastic constants, and the bulk, shear and Young's moduli", "method": {"name": "small strains, starting from the crystal as relaxed in MS2", "program": "VASP 6.6.1", "run_in": "MS2", "as_run": ["VASP strained the relaxed crystal, in MS2."], "in_general": "The cell is strained slightly along each independent direction, its atoms are relaxed, and the elastic constants are read from the stresses, in the ground state's own method and magnetic order. The moduli are Hill's means for a dense polycrystal at 0 K. They say how a perfect crystal gives at first, and nothing of when it yields or breaks. Our DFT code, VASP or ABINIT gives the forces and stresses, and our own scripts fit the constants to them. Outside our DFT code they also relax the atoms, and they correct VASP's stress for its cutoff."}, "notes": ["VASP strained the relaxed crystal, in MS2."], "structure": {"cell": {"a": 5.221, "b": 7.201, "c": 4.927}, "sites": [["Sc", "4c", 0.0699, 0.25, 0.4783], ["Al", "4a", 0, 0, 0], ["O", "4c", 0.456, 0.25, 0.62], ["O", "8d", 0.1949, 0.5613, 0.6916]], "relaxed_in": "MS2", "starting_structure": "a measured one from the Crystallography Open Database"}, "values": {"bulk_modulus_in_GPa": 226, "shear_modulus_in_GPa": 130, "Young's_modulus_in_GPa": 327}, "notes_on_the_results": {"notes": ["Elastic constants in GPa (atoms relaxed under strains of about 1%, x along a and y in the plane of a and b): C₁₁ = 452, C₁₂ = 158, C₁₃ = 140, C₂₂ = 323, C₂₃ = 139, C₃₃ = 405, C₄₄ = 125, C₅₅ = 119, C₆₆ = 166.", "A polycrystal, by Hill's mean: bulk modulus 226 GPa, shear modulus 130 GPa, Young's modulus 327 GPa, Poisson's ratio 0.26."]}, "run_times": {"this_calculation": ["The learned potential PET-OMat, finite-difference Hessian to precondition DFT's relaxation, 7 runs (20 atoms): 13 to 15 s each on 4 vCPUs (AMD EPYC), summing to 95 s.", "VASP, MS2 relaxation in a fixed cell for the elastic constants, 7 runs (20 atoms, 96 k-points): from 3.3 min (2 steps) to 7.2 min (5 steps) on 16 vCPUs (AMD EPYC), summing to 42 min.", "Together these used 11 vCPU-hours."]}}